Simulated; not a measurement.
{"material": "amorphous Si₁₀Ge₇Se₈₃", "family": "selector and phase-change alloys", "design": {"base": "Se", "second": "Ge", "second_percent": 7, "third": "Si", "third_percent": 10, "fourth": null, "fourth_percent": 0}, "nominal_atomic_percent": {"Ge": 7.0, "Se": 83.0, "Si": 10.0}, "method": "One cell of this glass, which learned potentials quenched from the melt and DFT then relaxed. One cell's values scatter about the glass's. The melts were cooled under a load, which was chosen to bring six trial glasses near their measured densities. So fast a quench leaves more disorder than a real glass has, and the composition may really crystallise or unmix. VASP then calculated the cells in r²SCAN+rVV10 at one k-point, without spin. A cell counts as relaxed if no force is over 0.15 eV/Å. A learned potential proposes how the ions follow a strain or a field, and directions in which it slides are pinned. That can leave one cell's modulus a fifth too high. The moduli are Voigt's averages, an upper bound. Neighbours are counted within 0.4 Å of the sum of their covalent radii but not across four-membered rings, and their means are over the atoms. The mean bond length averages each kind of bond's median. The formation energy is from the elements' crystals and molecules, whose runs had their own cutoff and k-meshes, with no correction. The electrons' responses are plain r²SCAN's. The spectrum is of independent electrons on a finer mesh, with the empty bands raised by HSE06's shift. Tauc's line is fitted where α is 100,000 to 400,000 per cm. The index is at 1550 nm, from that spectrum alone. The index leaves out the defects' absorption, below the Tauc gap or under 0.25 eV in r²SCAN. A nearly gapless cell's index can be a fifth from the others'.", "check_against_measurements": {"summary": "Against measurements on chalcogenide films and glasses, this method's mean error, and its root-mean-square error in a change, were: density 3% low and 4% (32 cases, and 1 with no value); Young's modulus 14% low and 20% (32 cases); index 7% high and 11% (18 cases); dielectric constant κ 4% high and 24% (8 cases, and 2 with no value); Tauc gap 22% low and 29% (27 cases). Over amorphous materials of all sorts, they were 1% high and 2% for 50 bond lengths, and 1% high and 13% for 53 coordination numbers. Between like materials the Tauc gap did no better than predicting no change. There were too few cases to judge dielectric constant κ. No formation energy or thermal conductivity was compared.", "properties": {"density": {"bar": "met", "least_change_taken_as_resolved": "10%"}, "Young's modulus": {"bar": "missed, with an error in a change of 20%, against a bar of 13% and 44% for predicting no change", "least_change_taken_as_resolved": "22%"}, "refractive index": {"bar": "missed, with an error in a change of 11%, against a bar of 3.5% and 22% for predicting no change", "least_change_taken_as_resolved": "13%"}, "mean bond length": {"bar": "missed, with an error in a change of 2.7% among films, against a bar of 2% and 22% for predicting no change", "least_change_taken_as_resolved": "4%"}, "mean coordination number": {"bar": "missed, with an error in a change of 13% (15% among films), against a bar of 10% and 69% for predicting no change", "least_change_taken_as_resolved": "17%"}}, "failed": {"Tauc gap, between like materials": "an error in a change of 29%, against a bar of 9% and 24% for predicting no change"}}, "atoms_in_the_cell": {"Ge": 7, "Se": 83, "Si": 10}, "density_g_per_cm3": 3.898, "youngs_modulus_gpa": 9.824, "mean_coordination": 2.34, "mean_bond_length_angstrom": 2.341, "formation_energy_ev_per_atom": -0.133, "bulk_modulus_gpa": 9.082, "shear_modulus_gpa": 3.722, "failures": [], "structure_from_the_learned_potential": {"cubic_cell_side_angstrom": 14.607, "positions_angstrom": {"Ge": [[7.279, 13.522, 4.545], [9.921, 13.569, 2.965], [1.899, 2.093, 12.241], [13.714, 6.534, 8.73], [8.966, 8.369, 1.835], [11.835, 2.03, 3.272], [2.116, 13.113, 4.537]], "Se": [[11.723, 12.155, 2.196], [10.227, 3.374, 10.589], [13.278, 13.742, 1.411], [5.817, 12.119, 5.869], [3.822, 12.072, 3.237], [0.381, 13.897, 11.716], [12.382, 9.806, 11.038], [14.077, 6.989, 11.03], [13.671, 10.182, 12.985], [9.647, 6.109, 1.58], [4.072, 9.581, 11.183], [5.311, 0.387, 8.416], [1.32, 10.614, 9.321], [8.155, 2.757, 6.278], [7.813, 12.635, 2.395], [3.908, 5.333, 5.085], [12.828, 6.754, 14.263], [8.802, 6.741, 12.608], [12.386, 0.689, 9.476], [1.974, 4.356, 8.342], [7.766, 10.576, 9.639], [6.807, 9.31, 13.646], [11.184, 11.748, 10.59], [3.056, 9.977, 7.782], [6.798, 1.78, 11.459], [9.504, 13.93, 5.281], [2.775, 8.25, 12.699], [11.06, 3.979, 4.44], [1.737, 6.498, 11.57], [6.661, 4.211, 3.445], [10.083, 0.074, 12.406], [8.948, 9.744, 14.526], [5.554, 2.103, 0.525], [10.215, 1.041, 1.839], [3.19, 4.438, 1.597], [2.649, 2.526, 7.163], [1.502, 0.545, 3.469], [8.237, 8.198, 9.53], [9.237, 6.759, 5.764], [10.921, 9.912, 7.0], [2.277, 0.317, 10.732], [3.029, 8.683, 4.154], [10.603, 9.248, 3.302], [3.222, 8.668, 1.788], [5.304, 12.551, 12.893], [14.231, 8.269, 7.162], [2.617, 12.199, 1.242], [0.587, 13.81, 7.674], [0.046, 11.986, 4.356], [1.968, 6.716, 4.721], [14.207, 4.353, 7.963], [6.172, 12.803, 8.09], [3.44, 11.783, 11.649], [1.508, 10.096, 1.192], [14.14, 4.853, 2.619], [12.601, 9.045, 0.129], [14.36, 11.62, 7.931], [6.054, 5.972, 0.231], [6.626, 7.477, 8.085], [7.302, 5.399, 11.36], [5.373, 10.916, 14.564], [2.716, 13.362, 6.832], [0.166, 5.94, 0.661], [7.08, 8.517, 3.304], [8.984, 0.15, 8.854], [11.328, 6.484, 8.766], [13.515, 2.712, 1.738], [12.649, 0.479, 4.9], [12.937, 7.201, 5.51], [14.441, 3.05, 11.669], [7.535, 2.056, 3.263], [12.042, 1.1, 13.228], [3.114, 7.656, 7.835], [9.016, 11.323, 11.428], [5.872, 0.81, 4.446], [7.219, 3.557, 8.283], [2.884, 3.291, 4.871], [3.557, 3.731, 12.436], [10.519, 3.055, 6.512], [1.906, 1.248, 14.462], [4.7, 6.892, 9.394], [8.667, 10.316, 6.334], [8.841, 3.367, 14.1]], "Si": [[8.333, 3.429, 11.866], [5.467, 4.17, 1.49], [8.856, 8.763, 4.704], [8.281, 5.541, 14.483], [13.468, 1.004, 11.452], [3.488, 2.859, 14.575], [14.127, 14.028, 3.509], [11.073, 7.609, 6.796], [10.345, 1.121, 10.391], [7.169, 1.485, 9.221]]}}, "structure_relaxed_by_dft": {"cubic_cell_side_angstrom": 14.625, "positions_angstrom": {"Ge": [[7.173, 13.485, 4.447], [9.867, 13.615, 2.897], [1.919, 2.196, 12.228], [13.786, 6.608, 8.639], [8.888, 8.493, 1.881], [11.883, 2.007, 3.314], [2.113, 13.057, 4.481]], "Se": [[11.675, 12.194, 2.143], [10.235, 3.493, 10.651], [13.267, 13.767, 1.384], [5.787, 12.073, 5.832], [3.762, 11.989, 3.121], [0.391, 14.027, 11.697], [12.384, 9.826, 11.067], [14.13, 7.055, 10.94], [13.531, 9.952, 13.134], [9.67, 6.258, 1.58], [4.261, 9.698, 11.15], [5.398, 0.399, 8.365], [1.454, 10.64, 9.34], [8.103, 2.801, 6.209], [7.743, 12.754, 2.235], [3.964, 5.273, 5.184], [12.882, 6.389, 14.114], [8.795, 6.784, 12.635], [12.417, 0.83, 9.47], [2.01, 4.33, 8.505], [7.757, 10.657, 9.772], [6.774, 9.317, 13.628], [11.179, 11.811, 10.886], [3.114, 9.957, 7.743], [6.784, 1.847, 11.43], [9.39, 13.89, 5.219], [2.757, 8.527, 12.634], [11.226, 3.95, 4.553], [1.77, 6.692, 11.598], [6.826, 4.131, 3.375], [10.097, 0.153, 12.367], [8.867, 9.833, 14.565], [5.605, 2.081, 0.446], [10.218, 1.102, 1.845], [3.257, 4.339, 1.705], [2.706, 2.49, 7.357], [1.481, 0.485, 3.458], [8.232, 8.276, 9.608], [9.25, 6.789, 5.744], [10.933, 9.922, 7.082], [2.225, 0.463, 10.638], [3.044, 8.571, 4.154], [10.541, 9.373, 3.346], [3.112, 8.452, 1.775], [5.316, 12.628, 13.132], [14.223, 8.389, 7.092], [2.457, 11.985, 1.183], [0.738, 13.817, 7.696], [0.003, 11.975, 4.376], [2.001, 6.638, 4.856], [14.31, 4.426, 7.906], [6.394, 12.893, 7.958], [3.685, 11.924, 11.497], [1.349, 9.886, 1.314], [14.211, 4.76, 2.617], [12.378, 8.618, 0.052], [14.484, 11.647, 7.979], [6.058, 5.99, 0.3], [6.673, 7.482, 8.161], [7.254, 5.443, 11.432], [5.228, 10.818, 14.585], [2.822, 13.32, 6.745], [0.215, 5.761, 0.607], [7.026, 8.615, 3.392], [9.042, 0.274, 8.815], [11.4, 6.413, 8.687], [13.648, 2.573, 1.817], [12.582, 0.371, 4.901], [12.93, 7.336, 5.427], [14.448, 3.158, 11.716], [7.482, 1.904, 3.256], [12.032, 1.181, 13.242], [3.16, 7.63, 7.844], [8.979, 11.31, 11.614], [5.733, 0.736, 4.438], [7.282, 3.669, 8.247], [2.977, 3.213, 5.037], [3.546, 3.867, 12.512], [10.474, 2.867, 6.483], [1.942, 1.258, 14.415], [4.72, 6.938, 9.469], [8.667, 10.328, 6.481], [8.855, 3.42, 14.148]], "Si": [[8.319, 3.487, 11.908], [5.537, 4.112, 1.484], [8.834, 8.841, 4.774], [8.292, 5.607, 14.527], [13.479, 1.113, 11.467], [3.525, 2.868, 14.595], [14.105, 14.009, 3.499], [11.093, 7.625, 6.776], [10.374, 1.249, 10.383], [7.205, 1.587, 9.18]]}}, "run_times": ["melt and quench on a learned NEP in LAMMPS, and an anneal on PET-MAD-S 1.6, 6 runs (100 atoms): 1,107 to 1,192 s each on 4 vCPUs (AMD EPYC).", "r²SCAN+rVV10 relaxation in VASP, 6 runs (100 atoms): 526 to 2,785 s each on 16 vCPUs (AMD EPYC, Intel Xeon).", "r²SCAN response to a field in VASP, 4 runs (100 atoms): 1,369 to 2,856 s each on 16 vCPUs (AMD EPYC, Intel Xeon).", "r²SCAN+rVV10 force constants in VASP, 4 runs (100 atoms): 546 to 758 s each on 16 vCPUs (AMD EPYC).", "r²SCAN+rVV10 elastic constants in VASP, 6 runs (100 atoms): 775 to 1,656 s each on 16 vCPUs (AMD EPYC).", "HSE06 levels in VASP, 4 runs (100 atoms): 158 to 520 s each on 16 vCPUs (AMD EPYC, Intel Xeon).", "r²SCAN optical spectrum in VASP, 4 runs (100 atoms): 701 to 954 s each on 16 vCPUs (AMD EPYC, Intel Xeon)."]}